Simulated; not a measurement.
{"formula": "RuAsS", "space_group": "P2_1/c", "property": "Seebeck coefficient against doping and temperature", "of": {"carriers": "holes"}, "method": {"name": "Boltzmann equation at a constant relaxation time, on HSE06's bands with spin–orbit coupling, as our own script fitted them to its levels and r²SCAN's", "program": "The DFT code and BoltzTraP2 26.3.1", "known_error": "In our only tests with gaps over 1 eV in r²SCAN, on three oxides and TiCoSb, whose gaps reach 2.2 eV, it fell short of all 14 measured coefficients, typically by a third."}, "notes": ["BoltzTraP2 interpolated the bands from 476 k-points that symmetry leaves distinct, and misses further points near the edges by about 1 meV.", "Each mass is that of one parabolic band with as many holes and the same conductivity or Seebeck coefficient.", "The values without an axis are for grains of all orientations side by side. In so low a symmetry the axes are the conductivity's principal ones, which are found anew at each doping and temperature.", "While one sign of carrier conducts, the coefficient depends on how the relaxation time changes with energy, and not on its length. The second set of values has scattering in proportion to the density of states, which in doped crystals missed measurements by more, nearly always falling short, and sometimes had the wrong sign.", "Doping only moves the Fermi level in the static crystal's bands, which is crude at 10²¹ per cm³. Phonon drag and polarons are left out, and whether the crystal can be so doped or so heated isn't calculated."], "caution": "Some of these results are doubtful; see the notes after them.", "values": {"net_doping_per_cm3": [1e+18, 1e+19, 1e+20, 1e+21], "seebeck_coefficient_microvolt_per_K": {"300 K": [586, 391, 217, 91], "600 K": [717, 519, 326, 154], "900 K": [775, 578, 381, 194]}, "seebeck_coefficient_with_scattering_by_density_of_states_microvolt_per_K": {"300 K": [471, 276, 109, 32], "600 K": [604, 407, 218, 73], "900 K": [680, 484, 289, 118]}, "seebeck_coefficient_by_axis_microvolt_per_K": {"best conducting": {"300 K": [571, 376, 203, 104], "600 K": [730, 532, 339, 167], "900 K": [789, 591, 394, 206]}, "second": {"300 K": [584, 390, 220, 79], "600 K": [697, 500, 306, 136], "900 K": [756, 560, 363, 177]}, "third": {"300 K": [625, 428, 241, 91], "600 K": [730, 532, 336, 156], "900 K": [778, 583, 386, 195]}}, "conductivity_over_relaxation_time_1e18_per_ohm_m_s": {"300 K": [0.035, 0.35, 3.3, 27], "600 K": [0.027, 0.27, 2.7, 23], "900 K": [0.022, 0.22, 2.1, 19]}, "conductivity_over_relaxation_time_by_axis_1e18_per_ohm_m_s": {"best conducting": {"300 K": [0.047, 0.46, 4.2, 32], "600 K": [0.032, 0.32, 3.1, 29], "900 K": [0.027, 0.27, 2.7, 25]}, "second": {"300 K": [0.039, 0.39, 3.6, 30], "600 K": [0.031, 0.31, 3.0, 24], "900 K": [0.023, 0.23, 2.2, 19]}, "third": {"300 K": [0.019, 0.19, 2.1, 19], "600 K": [0.018, 0.18, 1.8, 16], "900 K": [0.015, 0.15, 1.5, 14]}}, "undoped_seebeck_coefficient_microvolt_per_K": {"900 K": 255}, "undoped_seebeck_coefficient_with_scattering_by_density_of_states_microvolt_per_K": {"900 K": 95}, "undoped_seebeck_coefficient_by_axis_microvolt_per_K": {"best conducting": {"900 K": -124}, "second": {"900 K": 250}, "third": {"900 K": 701}}, "undoped_conductivity_over_relaxation_time_1e18_per_ohm_m_s": {"900 K": 0.0012}, "undoped_conductivity_over_relaxation_time_by_axis_1e18_per_ohm_m_s": {"best conducting": {"900 K": 0.0013}, "second": {"900 K": 0.0011}, "third": {"900 K": 0.0011}}, "undoped_carriers_of_each_sign_per_cm3": {"900 K": 3.3e+16}, "fermi_level_below_the_valence_band_top_eV": {"300 K": [-0.1, -0.04, 0.03, 0.14], "600 K": [-0.28, -0.16, -0.04, 0.11], "900 K": [-0.5, -0.32, -0.14, 0.06]}, "conductivity_mass_in_electron_masses": {"300 K": [0.81, 0.81, 0.85, 1.0], "600 K": [1.0, 1.0, 1.1, 1.2], "900 K": [1.3, 1.3, 1.3, 1.5]}, "seebeck_mass_in_electron_masses": {"300 K": [2.0, 2.1, 2.4, 3.2], "600 K": [2.8, 2.8, 2.9, 3.2], "900 K": [3.0, 3.0, 3.0, 3.0]}, "highest_power_factor_over_relaxation_time_1e10_W_per_m_K2_s": {"300 K": 23, "600 K": 54, "900 K": 72}, "doping_at_that_power_factor_per_cm3": {"300 K": 7e+20, "600 K": 1e+21, "900 K": 1e+21}, "seebeck_coefficient_at_that_power_factor_microvolt_per_K": {"300 K": 109, "600 K": 156, "900 K": 194}, "gap_of_these_bands_eV": 1.51}, "structure": {"cell": {"a": 5.924, "b": 5.91, "c": 5.97, "beta": 111.15}, "sites": [["Ru", "4e", 0.216, 0.0052, 0.2036], ["As", "4e", 0.35, 0.6259, 0.1283], ["S", "4e", 0.1573, 0.126, 0.815]], "relaxed_in": "r²SCAN", "starting_structure": "a calculated one from the Materials Project"}, "ground_state": {"method": "r²SCAN", "program": "dft", "energy_above_hull_meV_per_atom": 0, "magnetic_order": "none"}, "notes_on_the_results": {"notes": ["The bands are r²SCAN's, corrected by a fit to HSE06's own levels at 52 k-points. Near the edges the fit misses a point that is left out of it by about 10 meV, on average.", "The bands have a gap of 1.51 eV, against a gap of 1.01 eV in r²SCAN with spin–orbit coupling.", "Within 0.3 eV of their top, the valence bands have maxima at the zone-boundary point k = (0.5, 0.5, −0.5) (one valley), at a point near k = (0.47, 0, −0.24) (2 valleys, 0.04 eV lower), at the zone-boundary point k = (0.5, 0.5, −0.5) (one valley, 0.05 eV lower), at the zone-boundary point k = (0, 0.5, 0.5) (one valley, 0.09 eV lower) and further off at other points. Here k is in the reciprocal axes of the conventional cell. Valleys with a barrier of under 15 meV between them count as one.", "The undoped values hang on the gap, and the coefficient above all on the assumption that electrons and holes have the same relaxation time. At 900 K they hold only for a perfect crystal, since a real one's defects can outnumber so few carriers. At 300 and 600 K the gap is too wide for the sums to give them.", "The highest power factor is sought among the dopings of 10¹⁷ to 10²¹ per cm³ that give the coefficient the carriers' own sign, and leave the Fermi level within 0.5 eV of the gap. At 900 K it is still rising at one of those limits.", "The remaining notes are on the crystal's structure and ground state.", "At its size, the gap in r²SCAN is typically 20 to 40% too narrow, by our tests, and can be under half the real one."]}, "run_times": {"this_property": ["r²SCAN+SOC single point with band energies, 9 runs (12 atoms, 48 k-points): from 7 s (bands at 10 k-points) to 52 s (bands at 80 k-points) on 16 vCPUs, summing to 4.0 min.", "Gaussian-process model of a hybrid's correction to the bands, 4 runs: 2 s each on 4 vCPUs (AMD EPYC), summing to 8 s.", "HSE06+SOC single point with band energies, 4 runs (12 atoms, 3×3×3 k-mesh, light settings): from 89 s to 2.3 min (both of those: bands at 9 k-points) on 16 vCPUs, summing to 7.7 min.", "BoltzTraP2, band interpolation and Boltzmann transport (12 atoms, 10 bands, 476 irreducible k-points): 6 s on 4 vCPUs (AMD EPYC).", "BoltzTraP2, band interpolation and search for valleys (12 atoms, 10 bands, 476 irreducible k-points): 4 s on 4 vCPUs (AMD EPYC).", "Together these used 3.1 vCPU-hours."]}}